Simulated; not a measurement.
{"formula": "Cs4AuSe", "space_group": "I4_1/amd", "property": "Bader charges", "method": {"name": "r²SCAN, with Bader's analysis of the density", "program": "our DFT code", "known_error": "In our tests on over 100 crystals, our DFT code's and VASP's mean charges of an element differed by 0.01 e in the median, and by about 0.3 e at most, in perchlorates, where our DFT code's match a calculation with all the electrons."}, "notes": ["A Bader charge is not an oxidation state: in a salt it's usually smaller, and in an alloy it also counts how the atoms share the space.", "Our own script averages the atoms' charges, and gives any maximum of the density on a bond between two like atoms of a non-metal or metalloid to those atoms.", "Electrons between the atoms, as in an electride, count as an atom's unless the density has a maximum there.", "The values leave out spin–orbit coupling."], "structure": {"origin_choice": 2, "cell": {"a": 8.587, "c": 16.956}, "sites": [["Cs", "16f", 0.2616, 0, 0], ["Au", "4a", 0, 0.75, 0.125], ["Se", "4b", 0, 0.25, 0.375]], "relaxed_in": "r²SCAN", "starting_structure": "a calculated one from the Alexandria database"}, "values": {"mean_charges_e": {"Cs": 0.67, "Au": -1.16, "Se": -1.51}, "mean_basin_volumes_Å3": {"Cs": 48.4, "Au": 63.9, "Se": 55.1}}, "ground_state": {"method": "r²SCAN", "program": "our DFT code", "energy_above_hull_meV_per_atom": 36, "magnetic_order": "none"}, "run_times": {"this_property": ["Our DFT code, r²SCAN single point with Bader charges (12 atoms, 147 k-points): 38 s on 4 vCPUs (Intel Xeon)."]}}